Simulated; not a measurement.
{"step": "O–H → H on another O, sought towards the channel's middle, in a cell of charge +1", "site": "one of the stack's own O atoms", "place": "6.6 Å into the amorphous In₃GaZn₂O₈ from interface 2, amorphous In₃GaZn₂O₈ over amorphous HfO₂", "stack": "amorphous HfO₂ on amorphous In₃GaZn₂O₈", "series": ["a proton's hop in amorphous In₃GaZn₂O₈, towards the channel's middle, in a stack of amorphous HfO₂ on amorphous In₃GaZn₂O₈, by its depth at interface 2, amorphous In₃GaZn₂O₈ over amorphous HfO₂"], "model": "The clean cell has 260 atoms and is 11.0 × 11.0 Å in the plane. It repeats 14 Å of amorphous In₃GaZn₂O₈ and 12 Å of amorphous HfO₂, with no vacuum. The periodic stack has 14 Å of amorphous In₃GaZn₂O₈ and 12 Å of amorphous HfO₂, with two abrupt interfaces and no hydrogen. Both glasses were melted and quenched together, with walls to keep their cations from mixing, on the learned potential NEP89, and then annealed on the learned potential PET-MAD, while a restraint kept the layers from polarising along the normal. This one was chosen from 8 that r²SCAN relaxed, by their energies, gaps, built-in fields and odd coordinations. It was quenched as InGaZnO₄, and In then replaced half of the Ga, evenly in depth and on the sites with more neighbours. r²SCAN aged it by keeping whichever of 812 local disturbances lowered it, and relaxed its atoms and its period at a fixed area. The glass rearranged on that replacement, with atoms moving by up to 2.3 Å, so a site may have other neighbours than in the InGaZnO₄ stack. The disorder of so small a cell leaves a built-in field of about 0.4 V/nm in the amorphous In₃GaZn₂O₈, in r²SCAN. It is one model of many possible local structures.", "method": "Plane-wave PAW DFT in our DFT code, with waves that fade out about a cutoff of 510 eV and end at 561, the one k-point (¼, ¼, ¼) and 0.01 eV of Gaussian smearing. A model of springs sketched routes for this step, with its possible partners and the sides from which they meet. A learned potential followed those, and proposed 2 routes. The meta-GGA r²SCAN took a single point at each one's top, and relaxed the ends of each, with all atoms free in a fixed lattice. It ran a climbing-image nudged elastic band of five inner images on 2 of them, and the one with about the lowest top is given, with a preference for the named bonds and for low ends. The screened hybrid HSE06 then relaxed that route's ends and band again. The values in the double range-separated hybrid HISS are single points on HSE06's structures. A charge's periodic images are removed by this study's own solution of Komsa and Pasquarello's model for layered dielectrics. A band edge is the bulk's in the same functional, lined up by the potential in its layer. Every functional's start, top and end were solved with a search for lower electronic states. This is one step at one site of one model, and another mechanism can be lower. The energies have no vibrations, tunnelling or temperature.", "known_errors": "Against 10 measured activation energies of H₂'s reaction with dangling bonds and of the H's loss, with zero-point terms, HSE06 was 0.35 eV off on average (16% of their size). That missed our marks, but beat predicting no change between like cases. The others' mean misses were: HISS 0.36 eV (17%), r²SCAN 0.39 eV (18%). At the Si and Ge of a channel, its barriers counted from H₂ in the gas were on average 0.33 eV too low (21%), and its energies to free an H atom 0.48 eV too high (18%). Some of the measured barriers count from H₂ dissolved in the oxide, which could move that first error by 0.1 eV (6%) either way. Those are all in Si, SiGe, SiC or SiO₂, and no other material's, passivant's or step's energy was checked. In 162 cases drawn at random, a wider search from another seed found a top over 0.1 eV lower in r²SCAN for 11, by up to 1.05 eV (65% of its barrier). In 124 cases, VASP's r²SCAN barrier on the same structures differed by 0.01 eV on average (0.9%).", "notes": ["In HSE06 and r²SCAN an atom over 5 Å away moves by over 0.4 Å between the ends, so the energies may include a change in the stack itself.", "The two paths differ in whether In4–O119 and In23–O196 change, so some of the functionals' spread may come from that."], "conventions": "The reaction energy is the end's less the start's. Each is this route's own local minimum, with the reactants or the products side by side, and their lowest form can lie well under it. Atoms keep their numbers in the clean stack, but for added ones and the site's own H, which follow those, and z runs across the layers. Each near atom is given in one periodic image, so a bond may cross the cell's edge. An IAO charge is an atom's charge in our DFT code's intrinsic atomic orbitals. This thin cell's gap is wider than the bulk's, so it can hold a carrier on atoms that it would leave in a thick layer.", "bonds_in_HSE06": {"broken": ["In5–O195", "In24–O119", "In26–O211", "O253–H261"], "formed": ["In4–O119", "In5–O260", "In23–O196", "In26–O85", "Zn47–O119", "Hf144–O195", "O211–H261"]}, "barrier_eV": {"HSE06": 1.47, "HISS": 1.54, "r²SCAN": 1.48}, "reverse_barrier_eV": {"HSE06": 1.51, "HISS": 1.63, "r²SCAN": 1.48}, "reaction_energy_eV": {"HSE06": -0.04, "HISS": -0.09, "r²SCAN": 0.0}, "agreement_of_the_functionals": {"spread_of_the_barrier": "0.07 eV, or 5% of HSE06's barrier", "all_give_the_reaction_energy_one_sign": true}, "paths": {"HSE06": {"distance_along_it_angstrom": [0.0, 1.18, 2.23, 3.22, 4.24, 5.19, 6.07], "uncorrected_energy_eV": [0.0, 0.04, 0.05, 0.37, 1.46, 0.17, -0.04], "lengths_angstrom": {"In4–O119": [2.58, 2.2, 2.2, 2.19, 2.21, 2.24, 2.27], "In5–O195": [2.4, 2.37, 3.05, 3.32, 3.43, 3.47, 3.63], "In5–O260": [3.14, 3.2, 2.68, 2.59, 2.53, 2.51, 2.39], "In23–O196": [2.62, 2.29, 2.32, 2.29, 2.28, 2.27, 2.28], "In24–O119": [2.24, 3.31, 3.61, 3.68, 3.69, 3.66, 3.62], "In26–O85": [3.21, 3.24, 3.12, 2.64, 2.49, 2.48, 2.47], "In26–O211": [2.37, 2.35, 2.38, 2.91, 3.5, 3.45, 3.53], "Zn47–O119": [3.26, 2.9, 2.71, 2.62, 2.51, 2.41, 2.27], "Hf144–O195": [3.07, 3.1, 2.63, 2.48, 2.46, 2.46, 2.43], "O211–H261": [2.96, 2.9, 2.88, 2.52, 1.33, 0.97, 0.98], "O253–H261": [1.0, 1.0, 0.99, 0.98, 1.23, 2.39, 2.84]}}, "r²SCAN": {"distance_along_it_angstrom": [0.0, 0.8, 1.77, 2.86, 3.69, 4.67, 5.54], "uncorrected_energy_eV": [0.0, 0.09, 0.06, 0.5, 1.49, 0.19, 0.02], "lengths_angstrom": {"In5–O195": [2.46, 2.69, 3.15, 3.4, 3.47, 3.51, 3.67], "In5–O260": [3.05, 2.9, 2.56, 2.49, 2.45, 2.44, 2.37], "In24–O119": [2.31, 3.01, 3.54, 3.65, 3.67, 3.64, 3.61], "In26–O85": [3.15, 3.09, 3.04, 2.57, 2.48, 2.47, 2.44], "In26–O211": [2.37, 2.38, 2.4, 3.04, 3.5, 3.46, 3.55], "Zn47–O119": [3.26, 2.97, 2.73, 2.61, 2.52, 2.41, 2.27], "Hf144–O195": [3.05, 2.9, 2.59, 2.47, 2.47, 2.46, 2.44], "O211–H261": [2.96, 2.92, 2.9, 2.35, 1.34, 0.98, 0.99], "O253–H261": [1.01, 1.01, 1.0, 0.99, 1.24, 2.44, 2.86]}}}, "hydrogen's_vibrations_in_r²SCAN": {"moving_atoms_with_all_others_held": ["H261"], "harmonic_modes_per_cm": {"start": [1059, 1164, 2711], "top": ["1424i", 1213, 1702], "end": [824, 1059, 3277]}, "zero_point_energy_to_add_eV": {"barrier": {"H": -0.125, "D": -0.089}, "reverse_barrier": {"H": -0.139, "D": -0.098}, "reaction_energy": {"H": 0.014, "D": 0.01}}}, "rates": {"about": "Estimates as (kT/h) exp(−barrier/kT), with any zero-point term above, and with no entropy or tunnelling. They are for atoms that already lie as at that end, so the supply of a reactant isn't in them. A barrier under 0.15 eV has none, nor has a path with no top between its ends, or an end that is held or that lies over a dip. The isotope ratio is from the harmonic partition functions of the modes above. An error of 0.1 eV is a factor of 18 at 125 °C, and of 6 at 400 °C.", "forward at 125 °C": {"log10_per_second": {"HSE06": -4.1, "HISS": -5.0, "r²SCAN": -4.2}, "spread_in_decades": 0.9, "rate_over_that_with_D_for_every_moving_H": 3.0}, "forward at 400 °C": {"log10_per_second": {"HSE06": 3.1, "HISS": 2.6, "r²SCAN": 3.0}, "spread_in_decades": 0.5, "rate_over_that_with_D_for_every_moving_H": 2.0}, "reverse at 125 °C": {"log10_per_second": {"HSE06": -4.4, "HISS": -6.0, "r²SCAN": -4.1}, "spread_in_decades": 1.9, "rate_over_that_with_D_for_every_moving_H": 3.6}, "reverse at 400 °C": {"log10_per_second": {"HSE06": 2.9, "HISS": 2.0, "r²SCAN": 3.1}, "spread_in_decades": 1.1, "rate_over_that_with_D_for_every_moving_H": 2.3}}, "electrons_in_HSE06": {"gap of amorphous In₃GaZn₂O₈, eV": 2.26, "start": {"iao_charges": {"H261": 0.38, "O211": -0.92, "O253": -0.82}}, "top": {"iao_charges": {"H261": 0.39, "O211": -0.91, "O253": -0.86}}, "end": {"iao_charges": {"H261": 0.39, "O211": -0.81, "O253": -0.94}}}, "ends_in_HSE06": {"start": [{"atom": "H261", "bonds_angstrom": {"O253": 1.003}}, {"atom": "O211", "bonds_angstrom": {"Ga8": 1.828, "Zn47": 1.981, "In29": 2.255, "In26": 2.366}, "bond_angles_degrees": [90.0, 90.1, 106.5, 114.6, 124.7, 129.4]}, {"atom": "O253", "bonds_angstrom": {"H261": 1.003, "Ga8": 1.882, "Zn56": 2.064, "In24": 2.357}, "bond_angles_degrees": [94.0, 105.5, 108.8, 111.9, 116.6, 118.7]}], "end": [{"atom": "H261", "bonds_angstrom": {"O211": 0.979}}, {"atom": "O211", "bonds_angstrom": {"H261": 0.979, "Ga8": 1.932, "Zn47": 2.112, "In29": 2.372}, "bond_angles_degrees": [92.4, 97.1, 98.9, 102.9, 127.3, 131.7]}, {"atom": "O253", "bonds_angstrom": {"Ga8": 1.781, "Zn56": 1.936, "In24": 2.068}, "bond_angles_degrees": [113.8, 114.2, 131.2]}]}, "near_atoms_in_HSE06_angstrom": {"start": {"H261": [0.47, 1.07, -0.25], "O253": [1.15, 0.34, -0.36], "O211": [-0.99, -0.69, 1.63], "Ga8": [0.62, -1.02, 0.83], "O185": [-0.9, 2.01, 0.06], "O77": [-1.17, -0.2, -2.19], "In29": [-1.43, 1.49, 2.01], "In24": [0.77, -0.96, -2.28], "Zn56": [3.03, 1.14, -0.06], "Zn47": [-2.22, -2.13, 1.03], "O119": [0.67, -2.29, -0.48], "In1": [-1.83, 1.67, -1.85], "O197": [0.61, 1.81, 2.59], "O112": [1.93, -1.14, 2.08], "O68": [-2.09, -2.76, -0.74], "O116": [2.27, 2.92, -0.59], "O93": [1.77, 0.77, -3.15], "O124": [-0.43, 3.38, -2.16], "O122": [-3.71, 1.47, -0.8], "O227": [0.68, -0.57, 4.15], "O105": [-3.23, -1.82, 2.7], "O235": [3.59, -2.65, 0.31], "O251": [-1.83, 0.83, 4.03], "O118": [4.38, 0.9, -1.38], "In26": [-1.51, -1.19, 3.88], "In4": [2.15, -4.18, 0.47], "O196": [1.43, -3.84, 2.45], "O260": [5.38, -0.09, 1.15], "In5": [-4.75, -1.06, 4.0], "O85": [-0.76, -0.54, 6.94], "In23": [2.14, -5.21, 4.56], "O195": [5.1, -1.66, 6.02], "Hf144": [2.47, -2.68, 7.23]}, "top, those over 0.1 Å from the start": {"H261": [0.0, 0.0, 0.0], "O253": [1.08, -0.19, -0.54], "O211": [-0.74, -0.48, 0.99], "Ga8": [0.9, -1.45, 0.82], "O185": [-1.08, 2.14, 0.07], "O77": [-1.26, -0.13, -2.29], "In29": [-1.43, 1.38, 1.96], "In24": [0.66, -0.84, -2.59], "Zn56": [2.74, 0.95, -0.18], "Zn47": [-1.93, -2.16, 1.01], "O119": [0.32, -3.06, 0.34], "O112": [1.98, -1.28, 2.22], "O116": [2.17, 2.8, -0.59], "O93": [1.78, 0.86, -3.2], "O105": [-2.91, -1.83, 2.67], "O235": [3.45, -2.66, 0.35], "O251": [-1.93, 0.71, 3.94], "O118": [4.31, 0.86, -1.3], "In26": [-1.45, -1.25, 4.33], "In4": [2.09, -4.36, 0.54], "O196": [1.54, -4.03, 2.67], "O260": [5.52, -0.17, 1.29], "In5": [-4.51, -0.88, 3.53], "O85": [-0.85, -0.72, 6.69], "O195": [4.74, -1.81, 6.32], "Hf144": [2.61, -2.64, 7.26]}, "end, those over 0.1 Å from the start": {"H261": [-1.14, -0.2, 0.04], "O253": [1.59, -0.42, -0.7], "O211": [-0.95, -0.49, 0.96], "Ga8": [0.8, -1.25, 0.66], "O185": [-1.07, 2.14, 0.09], "O77": [-1.2, -0.19, -1.98], "In24": [0.75, -0.86, -2.54], "Zn56": [2.86, 0.94, -0.18], "Zn47": [-1.85, -2.39, 1.06], "O119": [0.24, -2.96, 0.37], "O112": [1.8, -1.24, 2.16], "O68": [-2.17, -2.83, -0.78], "O116": [2.21, 2.79, -0.59], "O93": [1.79, 0.85, -3.24], "O105": [-2.87, -1.94, 2.68], "O235": [3.52, -2.72, 0.45], "O251": [-2.09, 0.65, 3.86], "In26": [-1.46, -1.26, 4.36], "In4": [2.06, -4.29, 0.59], "O196": [1.53, -4.04, 2.68], "O260": [5.57, -0.13, 1.32], "In5": [-4.44, -0.83, 3.38], "O85": [-0.87, -0.72, 6.7], "O195": [4.71, -1.82, 6.34], "Hf144": [2.6, -2.64, 7.25]}}, "other_routes_in_r²SCAN": ["Its top lies 0.11 eV over the given one's, and in it O235–H261 also breaks and O253–H261 doesn't change as named."], "run_times": ["r²SCAN relaxation in our DFT code (260 atoms): 135 s on 16 vCPUs (AMD EPYC).", "r²SCAN single point with a search for lower states in our DFT code, 4 runs (260 to 261 atoms): 209 to 278 s each on 32 vCPUs (AMD EPYC).", "sketches of the reaction's routes from a model of springs: 5 s on 2 vCPUs (AMD EPYC).", "searches for saddles and their ends with a learned potential, and not DFT (261 atoms): 14 s on one shared H100.", "r²SCAN single point in our DFT code, 2 runs (261 atoms): 95 to 114 s each on 16 vCPUs (AMD EPYC).", "r²SCAN relaxation of a reaction's end in our DFT code, 4 runs (261 atoms): 226 to 449 s each on 16 vCPUs (AMD EPYC).", "r²SCAN elastic band in our DFT code, 2 runs (261 atoms): 706 to 855 s each on 32 vCPUs (Intel Xeon).", "HSE06 relaxation in our DFT code (260 atoms): 35 s on one H200.", "HSE06 single point with a search for lower states in our DFT code (260 atoms): 1,199 s on 32 vCPUs (AMD EPYC).", "HSE06 relaxation of a reaction's end in our DFT code, 2 runs (261 atoms): 22 to 37 s each on one H200.", "HSE06 elastic band in our DFT code (261 atoms): 121 s on one H100.", "HSE06 single point with a search for lower states in our DFT code, 2 runs (261 atoms): 58 to 59 s each on one H200.", "HSE06 single point with a search for lower states in our DFT code (261 atoms): 69 s on one H100.", "HISS single point with a search for lower states in our DFT code, 3 runs (261 atoms): 88 to 101 s each on one H200.", "HISS single point with a search for lower states in our DFT code (260 atoms): 1,479 s on 32 vCPUs (AMD EPYC).", "r²SCAN displacements of hydrogen in our DFT code, 3 runs (261 atoms): 339 to 393 s each on 16 vCPUs (AMD EPYC)."]}